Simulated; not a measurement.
{"formula": "MgCo5Al4", "space_group": "P4/mmm", "property": "orbital make-up of the electronic states", "method": {"name": "r²SCAN, with Löwdin's projections of the states", "program": "our DFT code", "known_error": "In our tests on 61 crystals, our DFT code and VASP agreed within 0.05 eV on a centre and 1 point on a share nine times in ten, but another choice of orbitals often changes a share by 10 to 60% of itself, and typically moves a centre by 0.1 eV, or by 0.3 for an early metal's d and 0.7 for a metal's p."}, "notes": ["Our DFT code projects the states on free atoms' orbitals, made orthogonal by Löwdin's method, and our own script averages over energy, so counts and shares are approximate.", "A shell's centre is the mean energy of the middle 80% of its filled states, over all its element's atoms, and its marks are the means around their 10% and 90% points. Its count includes its share of the bonds, so a formally empty shell has one too.", "Energies are from the Fermi level, and states are counted down to −12 eV, or −17 for Al 3p. A shell may have gaps between its marks, so its centre is a mean and needn't be a level. Weight in a distant band can pull a mark far out, and the centre too.", "Densities of states are of both spins, and are converged to about 5%, except beside narrow peaks and in dips. Those at the Fermi level are averaged over about 0.1 eV, so beside a steep edge they take in its tail.", "The rest of the states lies in shells that aren't named, such as most elements' outer s, or in no orbital, as between the atoms. Most metals' empty p shells aren't projected on, so their neighbours' counts and shares take in part of that weight.", "The remaining notes are on the crystal's structure and ground state.", "r²SCAN puts the magnetic metals Cr, Fe and Co too low in energy beside many of their compounds, so one that has been made can seem unstable, most of all where that element is among its competing phases."], "caution": "The crystal's structure or ground state is in some doubt; see the notes after the results.", "structure": {"cell": {"a": 2.857, "c": 14.35}, "sites": [["Mg", "1a", 0, 0, 0], ["Co", "1d", 0.5, 0.5, 0.5], ["Co", "2h", 0.5, 0.5, 0.1132], ["Co", "2h", 0.5, 0.5, 0.3053], ["Al", "2g", 0, 0, 0.2046], ["Al", "2g", 0, 0, 0.4017]], "relaxed_in": "r²SCAN", "starting_structure": "a calculated one from the Alexandria database"}, "values": {"filled_shells": {"Co 3d": {"electrons_per_atom": 8.1, "centre_eV": -1.67, "lower_mark_eV": -3.5, "upper_mark_eV": -0.7}, "Al 3p": {"electrons_per_atom": 2.4, "centre_eV": -4.14, "lower_mark_eV": -7.9, "upper_mark_eV": -1.3}}, "states_at_the_fermi_level_per_eV_per_atom": 0.23, "mean_states_per_eV_per_atom_in_ranges_from_the_fermi_level": {"−1.5 to 0 eV": 1.49, "−0.3 to 0 eV": 0.3, "0 to 0.3 eV": 0.21, "0 to 1.5 eV": 0.44}, "shares_at_the_fermi_level_percent": {"Co 3d": 70, "Al 3p": 15, "the rest": 15}, "states_at_the_fermi_level_per_eV_per_atom_of_its_element": {"Co 3d": 0.32, "Al 3p": 0.086}}, "ground_state": {"method": "r²SCAN", "program": "our DFT code", "energy_above_hull_meV_per_atom": 65, "magnetic_order": "antiferromagnetic"}, "notes_on_the_results": {"notes": ["Within 1.5 eV of the Fermi level the density of states, per eV and atom and averaged over about 0.1 eV, is highest (2.29) at −1.05 eV. It stays above half of that from −1.88 to −0.53 eV, which reaches beyond those 1.5 eV. Within 1.5 eV of the Fermi level it is lowest (0.20) at +0.25 eV.", "The remaining notes are on the crystal's structure and ground state.", "DFT often gives a metal weak moments that the real one lacks, so this one's may not be real.", "In its magnetic order, a distortion strains the crystal by up to 0.7%, which is averaged out in the structure that is given."]}, "run_times": {"this_property": ["Our DFT code, r²SCAN single point with density of states, 2 runs (20 atoms, 3,312-point k-mesh for the density of states, spin-polarised): 5.1 min (588 k-points) and 9.7 min (1,900 k-points) on 16 vCPUs (AMD EPYC)."]}}